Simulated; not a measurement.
{"formula": "AgMgRhCl6", "space_group": "P-31c", "property": "spin–orbit splittings at the band edges", "method": {"name": "r²SCAN with spin–orbit coupling", "program": "dft", "known_error": "In our tests on 11 semiconductors with no atom heavier than tellurium, r²SCAN's split-off energies were typically 5% under the measured ones (in Carrier and Wei, arXiv:cond-mat/0403409), while its gaps are usually too narrow, and its spin splittings have had only one test against measurement (Sakano et al., arXiv:1205.3005)."}, "notes": ["The bands, and so the gap, were made self-consistent with spin–orbit coupling, with no atom moved.", "The crystal has an inversion, which with time reversal keeps every level twofold, so no band's spins are split.", "Coordinates of k are in the reciprocal axes of the conventional cell.", "The remaining notes are on the crystal's structure and ground state.", "r²SCAN puts Cu's and Ag's filled d levels too high, so such a compound's gap is typically 1 to 2 eV too narrow, and can close."], "values": {"r²SCAN_gap_without_the_coupling_eV": 1.79, "r²SCAN_gap_with_the_coupling_eV": 1.77, "valence_top_at": "Γ", "conduction_bottom_at": "near k = (0.42, −0.21, 0.33)", "valence_spin_splitting_meV": 0, "valence_spin_splitting_coefficient_α_eV_Å": 0, "conduction_spin_splitting_meV": 0, "conduction_spin_splitting_coefficient_α_eV_Å": 0}, "structure": {"cell": {"a": 6.225, "c": 11.867}, "sites": [["Ag", "2b", 0, 0, 0], ["Mg", "2c", "1/3", "2/3", 0.25], ["Rh", "2d", "2/3", "1/3", 0.25], ["Cl", "12i", 0.0168, 0.3652, 0.6352]], "relaxed_in": "r²SCAN", "starting_structure": "a calculated one from the Alexandria database"}, "ground_state": {"method": "r²SCAN", "program": "dft", "energy_above_hull_meV_per_atom": 10, "magnetic_order": "none"}, "notes_on_the_results": {"notes": ["Without the coupling, neither edge is a threefold level that lies clear of the other bands, so no split-off energy is given."]}, "run_times": {"this_property": ["r²SCAN+SOC single point with band energies (18 atoms, 32 k-points, with a search for the band edges over many further k-points): 7 s on 16 vCPUs (AMD EPYC)."]}}